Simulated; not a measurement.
{"formula": "NaZnInCl6", "space_group": "P-31c", "property": "refractive index and optical absorption", "method": {"name": "r²SCAN+rVV10 by independent particles, moved to HSE06's gap, without excitons, local fields, phonons or spin–orbit coupling", "program": "dft", "known_error": "In our tests on 54 crystals with direct gaps over 1.2 eV, it missed the refractive index measured below the gap by 3% on average, while Abbe numbers were about a quarter too high, and absorption near the edge was often only half the measured."}, "notes": ["The onsets rest on HSE06's gap, which is too narrow in such halides, and leave out excitons, which lower a real edge and so take back part of that error. In our tests on five, that gap lay from 1.5 eV under the measured edge of absorption to 0.3 above it.", "The remaining notes are on the crystal's structure and ground state.", "The gap of a halide in r²SCAN+rVV10 is typically 25 to 35% too narrow, by our tests."], "values": {"refractive_index_at_long_wavelengths": 1.79, "electronic_permittivity": 3.2, "refractive_index_at_589_nm": 1.82, "refractive_index_at_589_nm_by_polarisation": {"across c": 1.83, "along c": 1.8}, "birefringence_at_long_wavelengths": 0.024, "birefringence_at_589_nm": 0.026, "abbe_number": 39, "onset_of_direct_absorption_at_1_per_μm_eV": 5.21, "onset_above_band_gap_eV": 0.12, "onset_of_direct_absorption_at_10_per_μm_eV": 5.55, "direct_absorption_at_589_nm_per_μm": 0, "efficiency_of_an_ideal_solar_cell_0.5_μm_thick_by_direct_absorption_percent": 0.0}, "structure": {"cell": {"a": 6.366, "c": 12.09}, "sites": [["Na", "2b", 0, 0, 0], ["Zn", "2c", "1/3", "2/3", 0.25], ["In", "2d", "2/3", "1/3", 0.25], ["Cl", "12i", 0.0081, 0.3616, 0.1331]], "relaxed_in": "r²SCAN+rVV10", "starting_structure": "a calculated one from the Alexandria database"}, "ground_state": {"method": "r²SCAN+rVV10", "program": "dft", "energy_above_hull_meV_per_atom": 4, "magnetic_order": "none"}, "notes_on_the_results": {"notes": ["Every transition is moved up by 0.84 eV, which makes the least direct gap 5.15 eV, as in HSE06. The band gap in HSE06 is 5.10 eV, and without phonons nothing is absorbed between the two.", "The transition across r²SCAN+rVV10's least direct gap, at Γ, is weak: its Kane energy 2|p|²/m is 0.19 eV, as a mean over polarisations (0.29 across c and 0.00 along c). That is summed over the 2 transitions within about 0.03 eV of the lowest. The first transition at that point whose mean Kane energy is 1 eV or more lies 0.08 eV higher.", "The polarisations' onsets lie close together: their spread, from where one reaches 1 per μm to where all do, is 0.02 eV.", "Up to 12 eV, the mean ε₂, smoothed by 0.1 eV, has peaks of 1.2 at 6.0 eV, 2.1 at 7.0 eV, 5.8 at 9.4 eV and 4.3 at 10.8 eV."]}, "run_times": {"this_property": ["HSE06 single point with band energies (18 atoms, 18 k-points, bands at 5 k-points): 17 s on 16 vCPUs (AMD EPYC).", "r²SCAN+rVV10 single point with independent-particle optics (18 atoms, 48 k-points, 155 bands, k·p interpolation between the k-points): 60 s on 4 vCPUs (AMD EPYC).", "r²SCAN+rVV10 single point with independent-particle optics (18 atoms, 48 k-points, 1 k-point for the optics, 40 empty bands): 22 s on 4 vCPUs (Intel Xeon).", "Together these used 10 vCPU-minutes."]}}